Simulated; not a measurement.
{"title": "A matched pair for the selective deposition of SiGe or Ge: GeH₄, with no inhibitor, on bare Si and on SiO₂", "precursor": "GeH₄ [germane]", "series": ["Selective deposition: GeH₄ [germane], with no inhibitor, on two surfaces. The first is each member in turn, and the second is amorphous SiO₂ with 4.1 OH per nm²", "Selective deposition: each precursor, with no inhibitor, on two surfaces. The first is bare Si(100), with buckled dimers (p(2×2)), and the second is amorphous SiO₂ with 4.1 OH per nm²", "Selective deposition: GeH₄ [germane], with no inhibitor, on two surfaces. The first is bare Si(100), with buckled dimers (p(2×2)), and the second is each member in turn"], "method": "Plane-wave PAW DFT, on periodic slabs. Learned potentials quenched any glass and proposed the poses and paths, and r²SCAN+rVV10 refined the lowest, so it gives the structures, bond lengths and charges. The other functionals' energies are single points on those structures, with hybrids only where the slab has a gap. A lower pose or path may exist, and only a few sorts of first reaction were searched.", "known_errors": "Such calculations failed our test of whether they predict a measured selectivity. A kinetic rule, which we fixed beforehand, turned their energies into a call of growth on one surface, on the other, or with no selectivity. It was right for 22 of 50 published cases (44%), where always saying “no selectivity” is right for 25. Of the 25 selective cases it got 6 and had 3 backwards, and it called 9 of the other 25 selective. Where all the functionals agreed it was right for 19 of 38. On 24 further cases it got 11, as does that same guess. This tests the slabs, the energies and that rule together, and says nothing of any one energy's accuracy. The simpler comparisons of rates that are given here weren't tested themselves, and neither they nor the methods' agreement should be read as a forecast of whether or where a film grows. Each surface is one small, ideal patch, which is taken to stay as it is. A rate is that of the most reactive site that was found, however scarce, so a face with few such sites can seem as reactive as one with many. Steps, grain boundaries, dirt, later reactions, the precursor's decomposition in the gas and the growth of nuclei are left out, so a ratio of first steps' rates isn't a film's selectivity. This method's transition states missed our check against measurements: r²SCAN+rVV10 put 18 of 19, mostly of small molecules on silicon and metals, lower against the gas than experiments do, and was off by 0.38 eV on average (76% of their mean size, or 3.7 decades in a rate at 250 °C), and rev-vdW-DF2 by 0.30 eV (59%). A second check judged r²SCAN+rVV10's mean errors by pass marks that we fixed beforehand. Its measurements are mostly of small molecules, and its desorptions mostly of weakly bound ones, near 200 K. The 55 free-energy barriers to desorption from metals were 22% off, mostly too high, which passes, but is no better than guessing one value for all (rev-vdW-DF2 was 30% off, mostly too low, and misses). Without Au and Ag r²SCAN+rVV10's error is 32%, which would miss. The 31 on bare oxides and graphite were 18% off, which passes (rev-vdW-DF2 was 29% off, and misses). The 20 prefactors of desorption were 1.5 decades off, mostly too high, which only just passes, but is no better than guessing one value for all. The 16 free-energy barriers to a first reaction on metals were 26% off, mostly too low, which misses (rev-vdW-DF2 was 26% off, mostly too low, and misses). The 14 free-energy barriers to a layer's decomposition on metals were 51% off, mostly too high, which misses, and is no better than guessing one value for all (rev-vdW-DF2 was 50% off, and misses). The worst was four times too high, in a perfect layer that left its fragments no free site, and 3 more layers gave no value. The 10 chances that a precursor reacts at a collision were 4.2 decades off, too high in 8, which misses, and is no better than guessing one value for all (rev-vdW-DF2 was 4.0 decades off, too high in 8, and misses). About half of those references are our estimates from the dose that saturates a face, whereas the calculation is for its best site. The 12 chances that H₂ or CH₄ reacts at a collision with a metal were 1.6 decades off, too high in 12, which passes (rev-vdW-DF2 was 1.0 decades off, too high in 10, and passes). The 43 full layers' densities were 27% off, which misses. On metals the outcome was right for 42 of 43 molecules that react on heating, and 18 of 27 that leave whole, which misses. Another 5 of its slowest cases hadn't ended. No rate was checked for a precursor of Mo, Ru or Hf, on a native oxide, or for any precursor on a layer. The SiO₂ slab isn't in its lowest form. The values here count from the slab as it was prepared, unless they say otherwise.", "definitions": "Energies are electronic ones, in eV, with no zero-point term. A binding energy, a top and a reaction energy count from the surface and the molecule apart, and are negative where they lie lower. A reaction's top is its highest saddle, or what stands in for one, and its products may lie higher still. Its barrier is that top above the whole molecule's bound state, as it's given. No barrier was searched between that state and the gas or a path's start, so the desorption barrier is taken as the binding's size. A reaction's values are those of the site where its path was followed, and its product may lie lower at another. A table of the fastest reaction's rates takes each method's own fastest at each temperature. A star marks what is bound to the surface, and ·H a molecule or ligand that has taken up a hydrogen.", "rates": {"about": "Rates are by transition-state theory, from each named method's energies on r²SCAN+rVV10's structures, with a value for each temperature. The spread is the range of the methods' logarithms. rev-vdW-DF2 and optB88-vdW are close kin, so their agreement shows little. Gases are ideal, with their translation, rigid rotation, symmetry number and spin. Calculated vibrations are r²SCAN+rVV10's harmonic ones, of the whole molecule and of the surface's light atoms that it engages. A small imaginary one counts as real, and any under 50 cm⁻¹ is raised to that. Estimated vibrations come from a rule of ours, which turns a gas's rigid motions into soft vibrations and is fitted to calculated ones, so their prefactors are only typical ones. On 919 calculated states, most of them outside that fit, it misses the free energy's thermal part by 12% on average (about 13-fold in a rate at 280 °C), and by far more with bulky ligands, so it's shifted to match a like calculated state where there is one. Every site is taken to cover 0.2 nm², to match the calculated one, to ignore its neighbours and to trap each molecule that strikes it while it's empty. Desorption follows from that by detailed balance. “At once” marks a constant over kT/h, about 10¹³ s⁻¹, where this theory fails and no spread is given. A reaction's rate is how fast an unreacted site is converted for good, if that were its only reaction. A product can fall back until its by-product leaves, or until a further step uses it up, which is assumed to take a second. Only the time that a site spends unreacted is counted, so a rate can exceed that step's. The rate includes the wait for a molecule, so it can't exceed the collisions, and methods that all reach that limit may still differ on the barrier. Tunnelling, other conformers and a weakly bound molecule's free gliding are left out, so the spread isn't the whole error. These are single steps on an ideal face, and not rates of growth.", "celsius": [400, 500, 600], "pressures_Pa": {"precursor": 10}}, "surfaces": {"bare Si": {"is": "bare Si(100), with buckled dimers (p(2×2))", "note": "The p(2×2) buckling stands in for the real face's closely related c(4×2).", "slab's_band_edges_from_the_vacuum_eV": {"r²SCAN+rVV10": {"highest_filled": -5.35, "lowest_empty": -4.9}, "HSE06-D3(BJ)": {"highest_filled": -5.51, "lowest_empty": -4.7}}}, "SiO₂": {"is": "amorphous SiO₂ with 4.1 OH per nm²", "note": "This is one patch of 1.5 nm² of one glass, whose sites differ from each other and from other patches'. It has strained small rings, and hollows about 5 Å deep.", "its_form_here": "These are the values of another form of the surface, 0.02 eV below the prepared one in r²SCAN+rVV10, to which it relaxed once a molecule was taken off.", "slab's_band_edges_from_the_vacuum_eV": {"r²SCAN+rVV10": {"highest_filled": -7.92, "lowest_empty": -1.73}, "HSE06-D3(BJ)": {"highest_filled": -8.86, "lowest_empty": -1.55}}}}, "precursor_on_the_clean_surfaces": {"bare Si": {"cell": "1.18 nm², 72 atoms before the gas, 2×2 k-points and 510 eV", "doubts": ["Scissions were searched for within a row of dimers. One across the trough between two rows is given only if a pose fell that way, and its top might be lower, as one molecule's was by 0.25 eV."], "whole_molecule": {"held_by": "one of its H, which bridges to the face's Si", "shortest_distances_Å": {"its H to the face's Si": 1.78}, "its_most_stretched_bond": "Ge–H, by 7%", "binding_energy_eV": {"r²SCAN+rVV10": -0.48, "rev-vdW-DF2": -0.42, "optB88-vdW": -0.48, "HSE06-D3(BJ)": -0.6, "spread": "0.18 eV (38%)"}, "vibrations": "calculated", "desorption": {"log10_prefactor_per_second_at_500_C": 14.4, "log10_rate_constant_per_second": {"r²SCAN+rVV10": [11.8, 12.2, 12.4], "rev-vdW-DF2": [12.2, 12.5, 12.7], "optB88-vdW": [11.9, 12.2, 12.4], "HSE06-D3(BJ)": [10.9, 11.4, 11.7], "spread": [1.3, 1.1, 1.0]}}}, "fastest_reaction_by_r²SCAN+rVV10_at_500_C": {"equation": "GeH₄ → GeH₃* + H* (one of its paths)", "sort": "scission of its Ge–H bond", "lengths_at_its_top_Å": {"Ge–H, parting": 1.81, "Ge–Si, forming": 2.97, "H–Si, forming": 1.6}, "barrier_eV": {"r²SCAN+rVV10": 0.35, "rev-vdW-DF2": 0.37, "optB88-vdW": 0.39, "HSE06-D3(BJ)": 0.4, "spread": "0.05 eV (14%)"}, "top_eV": {"r²SCAN+rVV10": -0.13, "rev-vdW-DF2": -0.06, "optB88-vdW": -0.09, "HSE06-D3(BJ)": -0.21, "spread": "0.15 eV (115%)"}, "reaction_energy_eV": {"r²SCAN+rVV10": -2.37, "rev-vdW-DF2": -2.14, "optB88-vdW": -2.23, "HSE06-D3(BJ)": -2.42, "spread": "0.28 eV (12%)"}, "vibrations": "calculated", "log10_prefactor_per_second_at_500_C": 12.4}, "log10_rate_of_the_fastest_reaction_per_site_per_second": {"r²SCAN+rVV10": [2.4, 2.3, 2.0], "rev-vdW-DF2": [1.8, 1.8, 0.9], "optB88-vdW": [2.1, 2.0, 1.4], "HSE06-D3(BJ)": [2.9, 2.8, 2.4], "spread": [1.1, 1.0, 1.5]}, "other_reactions": [{"equation": "GeH₄ → GeH₃* + H* (one of its paths)", "doubts": ["Some of these results are doubtful; see the notes after them."], "r²SCAN+rVV10": {"reaction_energy_eV": -2.2}, "notes_on_the_results": {"doubts": ["No path was found.", "Its reaction energy is that of a lower form of the product, to which no way was calculated."]}}]}, "SiO₂": {"cell": "1.45 nm², 101 atoms before the gas, 1×1 k-points and 540 eV", "whole_molecule": {"held_by": "no bond or hydrogen bond, going by distances", "shortest_distances_Å": {"its Ge to the face's O": 3.25}, "bader_charge_of_the_bound_molecule_e": 0.02, "binding_energy_eV": {"r²SCAN+rVV10": -0.32, "rev-vdW-DF2": -0.29, "optB88-vdW": -0.42, "HSE06-D3(BJ)": -0.41, "ωB97M-V": -0.36, "spread": "0.13 eV (41%)"}, "vibrations": "calculated", "desorption": {"log10_prefactor_per_second_at_500_C": 13.8, "log10_rate_constant_per_second": {"r²SCAN+rVV10": [12.7, 12.8, 12.9], "rev-vdW-DF2": [12.9, 13.0, 13.1], "optB88-vdW": [11.9, 12.1, 12.3], "HSE06-D3(BJ)": [12.0, 12.2, 12.4], "ωB97M-V": [12.3, 12.5, 12.7], "spread": [1.0, 0.9, 0.8]}}}, "fastest_reaction_by_r²SCAN+rVV10_at_500_C": {"equation": "O–H* + GeH₄ → O–GeH₃* + H₂", "sort": "exchange of its H with the face's O–H", "lengths_at_its_top_Å": {"O–H, parting": 1.84, "Ge–H, parting": 2.18, "H–H, forming": 0.78, "Ge–O, forming": 2.75}, "barrier_eV": {"r²SCAN+rVV10": 1.7, "rev-vdW-DF2": 1.58, "optB88-vdW": 1.61, "HSE06-D3(BJ)": 1.82, "ωB97M-V": 1.8, "spread": "0.24 eV (14%)"}, "top_eV": {"r²SCAN+rVV10": 1.38, "rev-vdW-DF2": 1.29, "optB88-vdW": 1.19, "HSE06-D3(BJ)": 1.41, "ωB97M-V": 1.44, "spread": "0.25 eV (18%)"}, "reaction_energy_with_the_by_product_in_the_gas_eV": {"r²SCAN+rVV10": -0.23, "rev-vdW-DF2": -0.19, "optB88-vdW": -0.32, "HSE06-D3(BJ)": -0.18, "ωB97M-V": -0.24, "spread": "0.14 eV (61%)"}, "desorption_barrier_of_the_by_product_eV": {"r²SCAN+rVV10": 0.06, "rev-vdW-DF2": 0.05, "optB88-vdW": 0.08, "HSE06-D3(BJ)": 0.07, "ωB97M-V": 0.07, "spread": "0.03 eV"}, "vibrations": "calculated", "log10_prefactor_per_second_at_500_C": 11.3}, "log10_rate_of_the_fastest_reaction_per_site_per_second": {"r²SCAN+rVV10": [-9.4, -8.0, -6.9], "rev-vdW-DF2": [-8.7, -7.4, -6.3], "optB88-vdW": [-7.9, -6.7, -5.7], "HSE06-D3(BJ)": [-9.6, -8.2, -7.0], "ωB97M-V": [-9.8, -8.3, -7.2], "spread": [1.9, 1.6, 1.5]}, "other_reactions": [{"equation": "GeH₄ → GeH₃* + H*, with the H going to the face's O, opening one of the face's Si–O bonds", "r²SCAN+rVV10": {"top_eV": 2.11, "reaction_energy_eV": 0.47}, "notes_on_the_results": {"doubts": ["At 500 °C its product mostly falls back."]}}]}}, "comparison": {"about": "These are calculated steps on ideal slabs, and no forecast of whether or where a film grows, even where the methods agree. A rule that we built on such steps called 22 of 50 published cases of selective deposition rightly (44%), where always saying “no selectivity” gets 25. What follows comes from the same states as the rates above. The precursor's uptake is how often an empty site gains it for at least a second. Where the bound molecule stays that long, every collision is assumed to count, less any that a calculated saddle before that state turns back. Otherwise it's the collisions times the chance of its likeliest reaction that leaves its central atom there. It has a range where a product can fall back or carry that atom off, or where the whole molecule, if it ignored its neighbours, would fill most sites but leaves within a second, as the further step that uses that state up takes a second or no time. Where r²SCAN+rVV10 has a by-product leave within that second, its calculated exit is the further step, and gives no range.", "log10_of_the_precursor's_uptake_on_bare Si_over_that_on_SiO₂": {"r²SCAN+rVV10": [11.8, 10.3, 8.9], "rev-vdW-DF2": [10.5, 9.1, 7.3], "optB88-vdW": [10.0, 8.7, 7.1], "HSE06-D3(BJ)": [12.5, 11.0, 9.4], "spread": [2.5, 2.3, 2.3]}, "at_500_C": "By r²SCAN+rVV10, on bare Si the precursor is taken up by reacting (GeH₄ → GeH₃* + H* (one of its paths)), at about 10^2 s⁻¹. On bare Si a reaction whose path wasn't found could be faster. On SiO₂ the precursor is taken up by reacting (O–H* + GeH₄ → O–GeH₃* + H₂), at about 10^-8 s⁻¹. Its calculated uptake is at least tenfold faster on bare Si by all 4 methods."}, "run_times": {"about": "Measured hours of all the calculations that this pair draws on, most of which other records share. A card is a GPU.", "programs": ["dft", "dft", "PET-MAD-S 1.6.0", "simple-dftd3 1.7"], "r²SCAN+rVV10": {"core_hours": 72.17}, "rev-vdW-DF2": {"core_hours": 4.53}, "optB88-vdW": {"core_hours": 5.89}, "HSE06-D3(BJ)": {"core_hours": 28.93}, "ωB97M-V": {"core_hours": 27.6, "card_hours": 0.01}, "searches, and other runs": {"core_hours": 59.23, "card_hours": 0.06}}}